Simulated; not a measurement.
{"formula": "ErOs2Si2", "space_group": "I4/mmm", "property": "Mössbauer parameters", "of": {"nucleus": "189Os"}, "method": {"name": "r²SCAN", "program": "our DFT code", "known_error": "These runs use's own PAW data, which differ from the ground state's."}, "notes": ["The parameters are for atoms at rest. Velocities are for the γ ray of 36.2 keV. The coupling is eQVzz, for the ground level's tabulated quadrupole moment Q of +860 mb (Stone, IAEA, INDC(NDS)-0833, 2021).", "The isomer shift is against a source of ¹⁸⁹Ir, from the density at the nucleus by a straight line that is fitted to the measured shifts of 5 sites. So few sites, none of them in an alloy, make the known error itself unsure, and three of them are complex ions, which we calculated in salts of our own choice. We haven't compared this nucleus's calculated couplings with measured ones. Any hyperfine field from the 4f moments of Er is left out.", "Spin–orbit coupling is left out, which can move the gradients at and beside Os. In our tests it moved some heavy elements' by next to nothing, and Bi's in Bi₂Se₃ by over half.", "The remaining notes are on the crystal's structure and ground state.", "Er is calculated as trivalent, with its 4f electrons held in the core, so their moment and levels are left out. Its PAW file is pslibrary's, regenerated with an added f projector that was set by agreement with VASP.", "The ground state's values with spin–orbit coupling are our DFT code's without it, plus the changes that VASP finds in r²SCAN, since our DFT code can't add it with our PAW files that hold 4f electrons in the core."], "values": {"sites": {"Os": {"isomer_shift_mm_per_s": 0.17, "quadrupole_coupling_mm_per_s": 12.8, "Vzz_1e21_V_per_m2": 18.0, "asymmetry": 0, "Vzz_axis": "along c"}}}, "structure": {"cell": {"a": 4.151, "c": 9.541}, "sites": [["Er", "2a", 0, 0, 0], ["Os", "4d", 0, 0.5, 0.25], ["Si", "4e", 0, 0, 0.3718]], "relaxed_in": "r²SCAN", "starting_structure": "a measured one from the Crystallography Open Database"}, "ground_state": {"method": "r²SCAN", "program": "our DFT code", "energy_above_hull_meV_per_atom": 0, "magnetic_order_without_4f_moments": "none"}, "notes_on_the_results": {"notes": ["By Löwdin's projections in our DFT code, Os's d orbitals hold 7.28 electrons, and dxy + dx²−y² − (dxz + dyz)/2 − dz² is −0.18, with z along the axis of Vzz. These counts move charge from anions to cations, so they compare only between sites with like neighbours, and to about 0.03 electron. A positive imbalance makes Vzz more positive, but uneven p orbitals, which aren't counted, often outweigh it."]}, "run_times": {"this_property": ["Our DFT code, r²SCAN single point with electric field gradients (5 atoms, 4,800 k-points): 23 s on 4 vCPUs (Intel Xeon).", "Our DFT code, r²SCAN single point with electric field gradients on a coarser k-mesh as a check (5 atoms, 2,304 k-points): 10 s on 4 vCPUs (AMD EPYC).", "Our DFT code, r²SCAN single point (5 atoms, 1,152 k-points): 11 s on 4 vCPUs (AMD EPYC).", "Together these used 2.9 vCPU-minutes."]}}